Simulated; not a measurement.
{"formula": "Ti5Si3B", "space_group": "P6_3/mcm", "property": "surface energy and work function", "of": {"face": "(1 0 -1 1)", "terminations": ["TiSi, with TiSi at 0.37 Å and TiSi at 0.74 Å beneath it as cut", "Ti2B, with TiSi at 0.64 Å beneath it as cut"]}, "method": {"name": "r²SCAN on a slab", "program": "dft", "known_error": "In our r²SCAN tests, work functions were 0.2 eV too low on average and up to 0.7 (37 faces of 16 crystals), and five elements' mean surface energies within 21% of measurement; compounds' are untested."}, "notes": ["The surface stress is rough: in our test on one face of a metal, it went from 0.8 to 1.9 N/m with the mesh and the thickness.", "The cut breaks 28.9 Ti–Ti (2.56 to 3.19 Å), 27.3 Ti–Si (2.62 to 2.81 Å) and 4.8 Ti–B (2.24 Å) bonds per nm², for the two new faces together.", "The slab's two sides differ, so its energy and stress are their means, and any pair of numbers is in the order of the terminations.", "The slab is bare and stoichiometric. A learned potential (PET-OMat) chose its cut and starting positions, from which r²SCAN relaxed it, with its middle held. A reconstruction may have been missed, and no other thickness was tried."], "values": {"mean_surface_energy_J_per_m2": 2.44, "work_function_eV": [3.65, 3.43], "mean_tensile_surface_stress_averaged_over_directions_N_per_m": 1.3, "outer_atoms_move_out_from_slab_middle_A": [{"Si": -0.23, "Ti": 0.03}, {"Ti": -0.18, "B": -0.33}]}, "structure": {"cell": {"a": 7.519, "c": 5.126}, "sites": [["Ti", "4d", "1/3", "2/3", 0], ["Ti", "6g", 0.2449, 0, 0.25], ["Si", "6g", 0.6012, 0, 0.25], ["B", "2b", 0, 0, 0]], "relaxed_in": "r²SCAN", "starting_structure": "a calculated one from the Open Quantum Materials Database", "slab": {"atoms": 54, "thickness_A": 12.1, "surface_cell": {"a": 7.52, "b": 9.1, "gamma": 65.6}}}, "ground_state": {"method": "r²SCAN", "program": "dft", "energy_above_hull_meV_per_atom": 33, "magnetic_order": "none"}, "notes_on_the_results": {"notes": ["Relaxing forms new B–B bonds of 1.93 Å.", "Another cut of this face gives 2.42 J/m²."]}, "run_times": {"this_property": ["The learned potential PET-OMat, first guess at the structure, which DFT may not use (18 atoms): 8 s on 4 vCPUs (AMD EPYC).", "The learned potential PET-OMat, screening and relaxations of candidate slabs, 3 runs (at most 112 atoms): from 85 s (1 face) to 5.0 min (12 faces) on 16 vCPUs (AMD EPYC), summing to 8.8 min.", "r²SCAN relaxation in a fixed cell (36 atoms, 40 k-points, cell with vacuum, 4 steps): 96 s on 4 vCPUs (Intel Xeon Platinum 8375C).", "r²SCAN relaxation in a fixed cell, 4 runs (cell with vacuum): from 15 s (36 atoms, 25 k-points, 5 steps) to 4.3 min (108 atoms, 12 k-points, 9 steps) on 16 vCPUs, summing to 7.4 min.", "r²SCAN single point, 2 runs: 65 s (36 atoms, 88 k-points, cell with vacuum) and 67 s (18 atoms, 880 k-points) on 4 vCPUs (Intel Xeon 6975P-C).", "r²SCAN single point, 8 runs: from 11 s (18 atoms, 832 k-points) to 5.6 min (54 atoms, 48 k-points, cell with vacuum) on 16 vCPUs (Intel Xeon), summing to 14 min.", "Together these used 8.3 vCPU-hours.", "These runs were for 5 cuts of its faces together."]}}